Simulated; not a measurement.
{"formula": "RbNbO3", "space_group": "P4mm", "property": "point defect", "of": {"defect": "Ti on Nb's site"}, "method": {"name": "HSE06 supercell at one k-point, with the atoms held where r²SCAN left them after a search in PBEsol, and corrected for its size", "program": "VASP 6.6.1, with our DFT code for the band gap and the permittivities, and pydefect 0.10.1 for the correction", "known_error": "Only two deep acceptors' levels were checked, which were 0.06 and 0.13 eV deeper than measured; it binds localised holes less deeply than our study in r²SCAN, by up to 2 eV in the widest gaps."}, "notes": ["Charges from +1 to −1 were calculated, in a supercell of 50 atoms whose images lie 10.2 Å apart. There, at one mean-value k-point, away from Γ, VASP relaxed ten defect structures with PBEsol, and then, with r²SCAN, the best at each charge that the defect held. A relaxation stops, often at its first step in the second functional, once it is predicted to gain under 4 meV more in the first or 8 meV in the second, and that gain is counted. One that runs out of steps may have up to 50 meV left. The size correction (after Kumagai and Oba) uses a static permittivity of 6 to 42 by axis.", "Where Ti has a partly filled d or f shell, its levels are less sure, since its structures and spins come from semilocal functionals, and a hybrid too can misplace such a shell.", "This Ti has no valence electron left to give once the defect's charge is −1, so at +1 the further holes are on the host's atoms. Only the nearest neighbours are listed, so longer bonds may be left out.", "The remaining notes are on the crystal's structure and ground state.", "The measured crystal that matches it was made under high pressure, and may be only metastable at normal pressure.", "A real form can lie above another if it is made at high pressure or temperature. DFT can also misrank two forms, as r²SCAN puts rutile above anatase, and hcp Co above bcc.", "The gap in r²SCAN is typically 20 to 30% too narrow, by our tests."], "caution": "Some of these results are doubtful; see the notes after them.", "values": {"host_band_gap_eV": 3.06, "stable_charges": [1, 0, -1], "further_charges_may_be_stable": true, "transition_levels": [{"charges": "+1/0", "above_valence_band_eV": 0.01, "below_conduction_band_eV": 3.05}, {"charges": "0/-1", "above_valence_band_eV": 0.47, "below_conduction_band_eV": 2.59}]}, "structure": {"cell": {"a": 3.837, "c": 5.506}, "sites": [["Rb", "1a", 0, 0, 0], ["Nb", "1b", 0.5, 0.5, 0.5083], ["O", "1b", 0.5, 0.5, 0.1854], ["O", "2c", 0.5, 0, 0.5974]], "relaxed_in": "r²SCAN", "starting_structure": "a measured one from the Crystallography Open Database"}, "ground_state": {"method": "r²SCAN", "program": "our DFT code", "energy_above_hull_meV_per_atom": 19, "magnetic_order": "none"}, "notes_on_the_results": {"notes": ["VASP then ran HSE06 on three of the defect's structures and on the perfect cell, with the atoms held. Those are the states that were stable in r²SCAN or might become so, with any other spin that lay lowest in PBEsol but that neither of the two could hold, and the hybrid hasn't tested any other charge. The valence-band top is the perfect cell's highest level, moved by r²SCAN's step from its k-point to the true top, and the gap of 3.1 eV is HSE06's by our DFT code.", "As the Fermi level rises through the gap, the defect's charge goes from +1 to 0, then −1. (+1/0) lies 0.01 eV above the valence-band top and 3.05 eV below the conduction-band bottom. (0/−1) lies 0.47 eV above the valence-band top and 2.59 eV below the conduction-band bottom.", "Counting from the valence-band top, the study from r²SCAN's energies, in the same gap, has (0/−1) at 0.62 eV. That study's energy at a charge of 0 isn't plain r²SCAN's, whose self-interaction tends to spread a carrier. The trapped hole's energy is taken from its orbital, as calculated in the same structure without that carrier.", "At a charge of −1, it has 5 O at 1.72 to 1.98 Å, where Nb had 5 O at 1.78 to 1.98 Å. At a charge of 0, with one unpaired electron and 51% of the atoms' spin on one O, it has 5 O at 1.72 to 2.04 Å, where Nb had 5 O at 1.78 to 1.98 Å. At a charge of +1, it has 5 O at 1.81 to 1.97 Å, where Nb had 5 O at 1.78 to 1.98 Å, and one O atom has moved 1.2 Å off its site, and two O have formed a bond of 1.51 Å.", "At a charge of +1, HSE06 leaves a force of 0.9 eV/Å, net of any in the perfect cell, on an atom, so that state might gain up to some tenths of an eV by relaxing. With self-interaction taken out, the study in r²SCAN traps a hole 0.62 eV from the valence-band top, at a charge of 0. Methods can differ by half an eV or more on such a carrier, even on one structure.", "No starting structure put a second hole into the first one's distortion, so a state with two may lie lower than any here, which would deepen its level or add one.", "The level (+1/0) lies so near the valence-band top that the charge +1 may not be stable. In the study in r²SCAN, the last hole at a charge of +1 is bound hardly more deeply, if at all, than one that traps itself in the perfect crystal, which gains 0.35 eV with its self-interaction avoided. So it may belong or pass to the host, and that charge may not be stable. In such a compound of Nb, HSE06's gap may be too wide as well as too narrow, and the levels' depths err with it.", "The remaining notes are on the crystal's structure and ground state.", "The crystal's relaxation moved far from the starting structure.", "Its volume ends 17% larger and its cell's c ends 28% longer than in the measured structure from which it began, which is beyond the usual error.", "The crystal lies 19 meV per atom above another structure of this formula, a measured one (COD 1530739) in space group P-1."]}, "run_times": {"this_property": ["Our DFT code, r²SCAN single point (5 atoms, 100 k-points): 6 s on 4 vCPUs (Intel Xeon).", "Our DFT code, HSE06 single point with band energies (5 atoms, 108 k-points, bands at 2 k-points): 11 s on 16 vCPUs (AMD EPYC).", "Our DFT code, r²SCAN single point with band energies (5 atoms, 216 k-points, bands at 4 k-points): 11 s on 4 vCPUs (Intel Xeon).", "Our DFT code, r²SCAN DFPT Γ-point phonons, permittivity and Born charges with their ground state (5 atoms, 100 k-points, further k-points of its own for the field's response): 63 s on 4 vCPUs (Intel Xeon).", "pydefect, finite-size charge corrections, 17 runs: 2 to 3 s each on 4 vCPUs, summing to 39 s.", "Its runs, timed or not, include those on the perfect crystal, and the semilocal search for the defect's structures."]}}